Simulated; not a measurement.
{"formula": "Cs4Ni3F10", "space_group": "Cmce", "property": "a calculation that gave no result", "of": {"calculation": "magnetocrystalline anisotropy", "settings": {"functional": "r2SCAN", "self-consistent": false}}, "method": {"name": "magnetocrystalline anisotropy, for the crystal as relaxed in r²SCAN+U (U = 2.4 eV on Ni)", "program": "dft"}, "notes": ["The remaining notes are on the crystal's structure and ground state.", "In our tests on five chlorides and bromides, the gap in r²SCAN with a U was up to 1.5 eV too narrow. We have tested no fluoride, whose gap may be several eV too narrow.", "r²SCAN+U can choose the wrong magnetic order, or give one to a crystal that really has none."], "structure": {"cell": {"a": 6.146, "b": 14.472, "c": 13.717}, "sites": [["Cs", "8f", 0, 0.0467, 0.3609], ["Cs", "8f", 0, 0.2457, 0.1123], ["Ni", "4a", 0, 0, 0], ["Ni", "8f", 0, 0.1172, 0.8461], ["F", "8e", 0.25, 0.3883, 0.25], ["F", "8f", 0, 0.0264, 0.1437], ["F", "8f", 0, 0.2489, 0.3507], ["F", "16g", 0.2135, 0.0987, 0.9612]], "relaxed_in": "r²SCAN+U (U = 2.4 eV on Ni)", "starting_structure": "a measured one from the Crystallography Open Database"}, "ground_state": {"method": "r²SCAN+U", "program": "dft", "energy_above_hull_meV_per_atom": 0, "magnetic_order": "antiferromagnetic"}, "notes_on_the_results": {"notes": ["The anisotropy is not settled, since the spins' response to spin–orbit coupling comes out unstable. An unstable response may be the method's fault, or the calculated collinear order may be no minimum."]}, "run_times": {"this_calculation": ["r²SCAN single point with force-theorem magnetic anisotropy, stopped by an error, 3 runs (34 atoms, 24 k-points, spin-polarised): 1.8 to 2.9 min each on 16 vCPUs (AMD EPYC), summing to 6.6 min."]}}